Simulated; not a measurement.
{"formula": "CsKTlBi", "space_group": "F-43m", "property": "band gap", "method": {"name": "HSE06, without phonons or spin–orbit coupling, but for the values that name the coupling", "program": "dft", "known_error": "In our tests on 27 semiconductors to which it gave under 1 eV, HSE06 missed the measured gap by 0.2 eV on average."}, "notes": ["HSE06's band edges were sought on its k-mesh, at points where the ground state's bands lie at or near their edges, and where its own levels pointed to a narrower gap. So a place that symmetry doesn't fix is usually taken from those bands, and is only rough.", "The change that spin–orbit coupling makes to the gap is from HSE06 made self-consistent with it.", "In our tests on 16 gaps under 4 eV, HSE06 with the coupling was 0.2 eV narrower than measured on average, and it can be 1 eV narrower in an ionic crystal.", "Coordinates of k are in the reciprocal axes of the conventional cell."], "caution": "Some of these results are doubtful; see the notes after them.", "values": {"band_gap_eV": 0.15, "gap_type": "indirect", "valence_top_at": "W", "conduction_bottom_at": "near k = (0.5, 0, 0)", "least_direct_gap_eV": 1.12, "least_direct_gap_at": "near k = (0.57, 0, 0)", "band_gap_with_spin_orbit_eV": 0.0}, "structure": {"cell": {"a": 8.475}, "sites": [["Cs", "4a", 0, 0, 0], ["K", "4c", 0.25, 0.25, 0.25], ["Tl", "4d", 0.75, 0.75, 0.75], ["Bi", "4b", 0.5, 0.5, 0.5]], "relaxed_in": "r²SCAN+rVV10", "starting_structure": "a calculated one from the Alexandria database"}, "ground_state": {"method": "r²SCAN+rVV10", "program": "dft", "energy_above_hull_meV_per_atom": 48, "band_gap_eV": 0.1, "band_gap_with_spin_orbit_eV": 0.0, "magnetic_order": "none"}, "notes_on_the_results": {"notes": ["With the coupling, any gap is under 0.05 eV.", "The remaining notes are on the crystal's structure and ground state.", "Spin–orbit coupling takes the ground state's density of states at the Fermi level from 0.00 to 0.17 per eV per atom."]}, "run_times": {"this_property": ["HSE06 single point with band energies (4 atoms, 5×5×5 k-mesh, bands at 4 k-points): 13 s on 16 vCPUs (Intel Xeon).", "HSE06+SOC single point with band energies (4 atoms, 5×5×5 k-mesh, bands at 3 k-points): 2.8 min on 16 vCPUs (Intel Xeon).", "Together these used 48 vCPU-minutes."]}}